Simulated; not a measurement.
{"subject": "Diffusion of one Sn adatom on Rh(110)", "series": ["Adatoms on Rh(110), in which the adatom changes", "Sn adatoms on metals' fcc (110) faces, in which the substrate's metal changes"], "substrate": "The cell has Rh₈₄ and one adatom, in 10.69 × 11.34 Å at 90°, and is 23.5 Å high. It was cut from the fcc crystal (a = 3.780 Å in PBEsol), with close-packed rows along x, and its lowest 36 atoms are held. The clean slab was relaxed in each semilocal method, also from one random shake, which found nothing lower by over 0.02 eV. No other reconstruction was tried, whatever the real face does.", "method": {"PBEsol": "Plane-wave PAW in the DFT code, with a cutoff of 420 eV (the middle of a smooth one), 3 × 3 k-points centred on Γ, Gaussian smearing of 0.15 eV extrapolated to zero, and a dipole correction. Sites and saddles were run without spin, unless a test of each found a lower magnetic state. Each site and saddle is converged to 0.03 eV/Å on DFT's own forces, and each saddle's DFT curvature along its path is negative or nearly zero, unless a doubt says otherwise. Forces had an SCF tolerance of 1e-6 eV an atom, which is looser than the default. Each energy had the default, and the program's search for lower electronic states. In a magnetic slab that search keeps the order of the slab's moments.", "r²SCAN+rVV10": "Converged in the same way at its own lattice constant (+0.2%), with a cutoff of 450 eV. Its points began at PBEsol's, and it had no search of its own for other sites or paths.", "RPBE": "Converged in the same way at its own lattice constant (+1.9%), with a cutoff of 420 eV. Its points began at PBEsol's, and it had no search of its own for other sites or paths.", "search": "The learned potential PET-MAD-S v1.6.0, corrected to this case's 24 PBEsol points, proposed the structures. From 7 unlike places it found 1 site and traced 2 paths between sites, and 2 exchanges with one surface atom, of which DFT followed the lowest if it came within about 0.6 eV of the hops. Every energy here is DFT's, but which sites a saddle joins, and the stability of each point in other directions, rest on that corrected potential.", "left_out": "The energies have no zero-point or thermal part, and no spin–orbit coupling. The cell is neutral, and the surface has no defects but those named."}, "known_errors": ["Against 87 measured barriers on flat faces, mostly of metals, r²SCAN+rVV10's median error is 26% (0.08 eV), more often too high than too low, which misses our mark of 20%. Between cases that share an adatom or a substrate and differ by over 0.1 eV, it has the right order in 169 of 186 pairs, with a mean error of 47% of the mean difference. The measurements have errors too, and those of different laboratories sometimes differ severalfold. On the 67 that all three have, the median errors are 25% in r²SCAN+rVV10, 26% in PBEsol and 19% in RPBE.", "Against 26 measured adsorption energies of metal atoms, nearly all on metals, r²SCAN+rVV10's median error is 26% (0.53 eV; always guessing the measured median gives 15%), and it binds too strongly in 21. That misses our mark of 10%.", "A harder search from other starts, begun on another potential, was made for 24 random cases of this sort. It changed none of 31 barriers by over 0.03 eV, and 2 more had a value in only one of the searches. Rearranged structures are only met by chance, and it met one over 0.1 eV below the usual search's lowest in 1 of those cases. In one its lowest site was 1.6 eV (20%) higher.", "In 15 random cases on flat metals, two more layers with a finer k-mesh and more vacuum changed barriers by a mean of 0.01 eV (2% of their mean size) and at most 0.03 eV, and adsorption energies by a mean of 0.04 eV (1% or less of their mean size) and at most 0.14 eV. In 1 case the larger cell gave no barrier. In one more the two cells' lowest sites were unlike structures, 2.8 eV apart.", "In 11 random cases on flat metals, a wider cell changed barriers by a mean of 0.01 eV (3% of their mean size) and at most 0.07 eV, and adsorption energies by a mean of 0.04 eV (1% of their mean size) and at most 0.11 eV. In one more the two cells' lowest sites were unlike structures, 1.1 eV apart."], "meanings": "An adsorption energy is from the clean slab and the free atom, and is negative where the atom binds. A barrier for hopping is the highest saddle on the lowest route that was found from the adatom's lowest site to a copy of it, less that site's energy. A structure counts as rearranged, and not as a site, if an atom of the slab has left its place, or if the adatom lies over 2 Å below where it would touch the slab from above (by covalent radii). In an exchange the adatom takes a surface atom's place, and that atom becomes the adatom. Its barrier also counts from the lowest site.", "doubts": ["Some of these results are doubtful; see the notes after them."], "energies_eV": {"barrier for hopping, in the easiest direction": {"PBEsol": 0.447, "r²SCAN+rVV10": 0.394, "RPBE": 0.37}, "barrier for hopping, in any other direction": {"PBEsol": 1.352, "r²SCAN+rVV10": 1.291, "RPBE": 1.092}, "barrier for exchange with a surface atom": {"PBEsol": 0.943, "r²SCAN+rVV10": 0.771, "RPBE": 0.817}, "adsorption energy": {"PBEsol": -5.785, "r²SCAN+rVV10": -5.559, "RPBE": -4.663}}, "agreement_between_methods": ["The barrier for hopping spans 0.077 eV among these 3 methods, or 19% of their mean size.", "The adsorption energy spans 1.122 eV among these 3 methods, or 21% of their mean size.", "Of the easiest hop and exchange, the easiest hop is lower in PBEsol, r²SCAN+rVV10 and RPBE.", "They agree on the sign of each energy that more than one of them gives."], "rates_per_second": {"about": "At 25, 100, 250 and 400 °C, for crossing one copy of that saddle from the site that its barrier counts from, by transition-state theory with no tunnelling or recrossing. Every method takes PBEsol's prefactors, which treat the adatom alone, on a held slab, as a quantum harmonic oscillator. The prefactors haven't been checked against measurements, and an error of 0.1 eV in a barrier changes a rate 49-fold at 25 °C and 5.6-fold at 400 °C.", "hopping, in the easiest direction": {"prefactor": "1.7e12, 1.7e12, 1.7e12, 1.7e12 (from vibrations of 2.1, 3.5 and 4.2 THz at the site, and 4.0 and 4.6 THz across the saddle)", "PBEsol": "4.6e4, 1.5e6, 8.2e7, 7.5e8", "r²SCAN+rVV10": "3.6e5, 7.9e6, 2.7e8, 1.9e9", "RPBE": "9.2e5, 1.7e7, 4.5e8, 2.8e9", "fastest_over_slowest": "20, 11, 5.5, 3.8"}, "hopping, in any other direction": {"prefactor": "2.1e12, 2.1e12, 2.1e12, 2.1e12 (from vibrations of 2.1, 3.5 and 4.2 THz at the site, and 2.9 and 4.9 THz across the saddle)", "PBEsol": "2.9e-11, 1.1e-6, 2.0e-1, 1.6e2", "r²SCAN+rVV10": "3.1e-10, 7.6e-6, 7.6e-1, 4.5e2", "RPBE": "7.3e-7, 3.7e-3, 6.3e1, 1.4e4", "fastest_over_slowest": "2.5e4, 3.2e3, 3.2e2, 88"}, "exchange with a surface atom": {"prefactor": "1.7e12, 1.7e12, 1.7e12, 1.7e12 (assumed to be that for hopping in the easiest direction, so these rates may be tenfold off or more)", "PBEsol": "1.9e-4, 3.0e-1, 1.4e3, 1.4e5", "r²SCAN+rVV10": "1.5e-1, 6.4e1, 6.2e4, 2.8e6", "RPBE": "2.6e-2, 1.5e1, 2.2e4, 1.3e6", "fastest_over_slowest": "8.1e2, 2.1e2, 45, 19"}}, "routes_in_PBEsol": {"barrier for hopping, in the easiest direction": "The route runs along the close-packed rows. On the corrected potential the route has 1 move, of 2.7 Å, and advances by (-2.7, 0.0) Å.", "barrier for hopping, in any other direction": "The route runs across the close-packed rows. On the corrected potential the route has 1 move, of 3.8 Å, and advances by (0.0, -3.8) Å.", "barrier for exchange with a surface atom": "On the corrected potential the Rh atom that is pushed out ends 4.8 Å from where the adatom was, across the close-packed rows."}, "sites_and_saddles_in_PBEsol": {"lowest site": {"place": "a hollow of the trough", "nearest_neighbours_A": "1 Rh at 2.68, 4 Rh at 2.73", "height_over_the_clean_slab's_outermost_atom_A": 1.44, "most_displaced_atom_of_the_slab": "Rh, by 0.05 Å", "adatom's_Bader_charge_e": 0.47, "adatom's_Hirshfeld_moment_muB": 0.0, "change_in_the_work_function_eV": -0.03, "atoms_around_the_adatom_A": "Sn 0.00 0.00 0.00; Rh 0.00 0.00 -2.68; Rh -1.35 -1.91 -1.40; Rh -1.35 1.91 -1.40; Rh 1.35 -1.91 -1.40; Rh 1.35 1.91 -1.40; Rh -2.69 0.00 -2.61; Rh 2.69 0.00 -2.61"}, "saddle of the hop in the easiest direction": {"energy_over_the_lowest_site_eV": 0.447, "place": "a long bridge, in the trough", "nearest_neighbours_A": "2 Rh at 2.53, 2 Rh at 2.96", "height_over_the_clean_slab's_outermost_atom_A": 1.51, "most_displaced_atom_of_the_slab": "Rh, by 0.15 Å", "adatom's_Bader_charge_e": 0.53, "adatom's_Hirshfeld_moment_muB": 0.0, "change_in_the_work_function_eV": -0.08, "adatom's_rough_share_of_the_motion_along_the_path": 0.97, "atoms_around_the_adatom_A": "Sn 0.00 0.00 0.00; Rh 0.00 -2.04 -1.49; Rh 0.00 2.04 -1.49; Rh 1.33 0.00 -2.65; Rh -1.33 0.00 -2.65; Rh 2.69 1.92 -1.48; Rh 2.69 -1.92 -1.48; Rh -2.69 -1.92 -1.48; Rh -2.69 1.92 -1.48"}, "saddle of the hop in another direction": {"energy_over_the_lowest_site_eV": 1.352, "place": "a short bridge, on a row", "nearest_neighbours_A": "2 Rh at 2.52", "height_over_the_clean_slab's_outermost_atom_A": 2.11, "most_displaced_atom_of_the_slab": "Rh, by 0.11 Å", "adatom's_Bader_charge_e": 0.5, "adatom's_Hirshfeld_moment_muB": 0.0, "change_in_the_work_function_eV": -0.19, "adatom's_rough_share_of_the_motion_along_the_path": 0.99, "atoms_around_the_adatom_A": "Sn 0.00 0.00 0.00; Rh 1.44 0.00 -2.07; Rh -1.44 0.00 -2.07; Rh 0.00 1.88 -3.30; Rh 0.00 -1.88 -3.30; Rh 1.33 3.77 -2.11; Rh -1.33 3.77 -2.11; Rh 1.33 -3.77 -2.11; Rh -1.33 -3.77 -2.11; Rh 4.03 0.00 -2.12; Rh -4.03 0.00 -2.12"}, "saddle of the exchange": {"energy_over_the_lowest_site_eV": 0.943, "nearest_neighbours_A": "1 Rh at 2.53, 1 Rh at 2.59, 1 Rh at 2.73, 1 Rh at 2.74", "height_over_the_clean_slab's_outermost_atom_A": 1.11, "most_displaced_atom_of_the_slab": "Rh, by 1.12 Å, with its neighbours 2 Rh at 2.48, 1 Sn at 2.53, 1 Rh at 2.80, 1 Rh at 2.81, 1 Rh at 2.82 Å", "adatom's_Bader_charge_e": 0.52, "adatom's_Hirshfeld_moment_muB": 0.0, "change_in_the_work_function_eV": 0.01, "adatom's_rough_share_of_the_motion_along_the_path": 0.22, "atoms_around_the_adatom_A": "Sn 0.00 0.00 0.00; Rh -0.03 -2.47 -0.56; Rh -0.02 2.36 -1.08; Rh 1.34 0.40 -2.34; Rh -1.38 0.40 -2.34; Rh 2.57 -1.53 -1.08; Rh -2.62 -1.53 -1.08; Rh 2.66 2.30 -1.09; Rh -2.71 2.30 -1.09; Rh -0.02 -1.50 -3.65"}, "end of the exchange": {"nearest_neighbours_A": "1 Rh at 2.65, 1 Rh at 2.69, 1 Rh at 2.76, 1 Rh at 2.78, 1 Rh at 2.80, 1 Rh at 2.85, 1 Rh at 2.87, 1 Rh at 2.94", "height_over_the_clean_slab's_outermost_atom_A": 0.38, "most_displaced_atom_of_the_slab": "Rh, by 2.75 Å, with its neighbours 1 Rh at 2.50, 1 Rh at 2.53, 1 Rh at 2.54, 1 Sn at 2.65, 1 Rh at 2.74 Å", "place": "in the place of the atom that it pushed out", "adatom's_Bader_charge_e": 0.64, "adatom's_Hirshfeld_moment_muB": 0.0, "change_in_the_work_function_eV": -0.1, "atoms_around_the_adatom_A": "Sn 0.00 0.00 0.00; Rh -1.66 -1.87 0.90; Rh 2.67 -0.01 -0.35; Rh 1.27 1.88 -1.57; Rh 1.28 -1.88 -1.59; Rh -1.42 1.86 -1.54; Rh -2.83 -0.04 -0.32; Rh -1.42 -1.88 -1.63; Rh -0.08 -0.01 -2.94; Rh -0.09 -3.74 -0.34; Rh -0.08 3.79 -0.37; Rh 2.59 0.00 -2.94; Rh -2.76 0.01 -2.95"}}, "clean_surface": {"work_function_eV": {"PBEsol": 4.78, "r²SCAN+rVV10": 4.71, "RPBE": 4.5}, "top_layer's_d_band_centre_from_the_Fermi_level_eV": {"PBEsol": {"Rh": -1.75}}, "largest_Hirshfeld_moment_of_an_atom_muB": {"PBEsol": 0.0, "r²SCAN+rVV10": 0.97, "RPBE": 0.0}}, "free_atom": {"moment_muB": {"PBEsol": 2.0, "r²SCAN+rVV10": 2.0, "RPBE": 2.0}, "has_fractional_occupations_in": ["PBEsol"]}, "notes_on_the_results": {"doubts": ["The clean slab is magnetic in r²SCAN+rVV10 (up to 0.97 μB on an atom), but not in PBEsol and RPBE. That magnetism may be an error of the functional, which its values then carry."]}, "run_times": ["r²SCAN+rVV10 relaxation of a bulk metal in the DFT code (1 atoms): 9 s on 8 vCPUs (AMD EPYC).", "r²SCAN+rVV10 relaxation of a clean slab (84 atoms): 2,043 s on 16 vCPUs (AMD EPYC).", "PBEsol relaxation of a bulk metal in the DFT code (1 atoms): 8 s on 8 vCPUs (AMD EPYC).", "PBEsol relaxation of a clean slab, 2 runs (84 atoms): 88 to 456 s each on 16 vCPUs (AMD EPYC).", "search for sites and paths on the learned potential PET-MAD-S v1.6.0 (85 atoms): 178 s on 8 vCPUs (AMD EPYC).", "PBEsol single points that steer the search in the DFT code, 4 runs (85 atoms): 11 to 37 s each on one H100.", "search for sites and paths on the learned potential PET-MAD-S v1.6.0, corrected to the DFT points so far, 3 runs (85 atoms): 210 to 266 s each on 8 vCPUs (AMD EPYC, Intel Xeon).", "PBEsol points that settle a minimum, and its search for lower states, in the DFT code, 2 runs (85 atoms): 39 to 44 s each on one H100.", "PBEsol points that settle a saddle, and its search for lower states, in the DFT code, 3 runs (85 atoms): 55 to 65 s each on one H100.", "PBEsol single point of a clean slab, with the search for lower states, in the DFT code (84 atoms): 378 s on 16 vCPUs (AMD EPYC).", "PBEsol states of a free atom in the DFT code (1 atoms): 70 s on 8 vCPUs (AMD EPYC).", "PBEsol single points for the adatom's vibrations in the DFT code, 3 runs (85 atoms): 19 to 32 s each on one H100.", "r²SCAN+rVV10 single point of a clean slab, with the search for lower states, in the DFT code (84 atoms): 506 s on 16 vCPUs (AMD EPYC).", "r²SCAN+rVV10 states of a free atom in the DFT code (1 atoms): 148 s on 8 vCPUs (AMD EPYC).", "r²SCAN+rVV10 points that settle a minimum, and its search for lower states, in the DFT code (85 atoms): 67 s on one H100.", "r²SCAN+rVV10 points that settle a saddle, and its search for lower states, in the DFT code, 3 runs (85 atoms): 48 to 61 s each on one H100.", "RPBE relaxation of a bulk metal in the DFT code (1 atoms): 8 s on 8 vCPUs (AMD EPYC).", "RPBE relaxation of a clean slab, 2 runs (84 atoms): 84 to 387 s each on 16 vCPUs (AMD EPYC).", "RPBE single point of a clean slab, with the search for lower states, in the DFT code (84 atoms): 395 s on 16 vCPUs (AMD EPYC).", "RPBE states of a free atom in the DFT code (1 atoms): 39 s on 8 vCPUs (AMD EPYC).", "RPBE points that settle a minimum, and its search for lower states, in the DFT code (85 atoms): 34 s on one H100.", "RPBE points that settle a saddle, and its search for lower states, in the DFT code, 3 runs (85 atoms): 44 to 54 s each on one H100."]}